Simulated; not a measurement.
{"formula": "Li2ZnAt4", "space_group": "I-42m", "property": "band gap", "method": {"name": "HSE06, without phonons or spin–orbit coupling, but for the values that name the coupling", "program": "dft", "known_error": "We have no test against measurement on compounds of At, and in our tests on ten ionic halides to which it gave 4 to 6 eV, HSE06 was 1.1 to 2.6 eV narrower than the measured band gap."}, "notes": ["The change that spin–orbit coupling makes to the gap is from HSE06 made self-consistent with it.", "The remaining notes are on the crystal's structure and ground state.", "Nearly all the compounds of At from which the hull is built are copies of like elements' compounds, so a missing competing phase is likelier than usual.", "Spin–orbit coupling, left out unless a result names it, is strong in At. In our r²SCAN tests it raised four astatides' formation energies by 0.2 eV per At atom, lowered KAtF₄'s by as much, and narrowed the astatides' gaps by up to 0.9 eV."], "caution": "The crystal's structure or ground state is in some doubt; see the notes after the results.", "values": {"band_gap_eV": 3.28, "gap_type": "direct", "valence_top_at": "Γ", "conduction_bottom_at": "Γ", "least_direct_gap_eV": 3.28, "band_gap_with_spin_orbit_eV": 2.3, "least_direct_gap_with_spin_orbit_eV": 2.3}, "structure": {"cell": {"a": 6.479, "c": 12.403}, "sites": [["Li", "4d", 0, 0.5, 0.25], ["Zn", "2a", 0, 0, 0], ["At", "8i", 0.2514, 0.2514, 0.1163]], "relaxed_in": "r²SCAN+rVV10", "starting_structure": "a guess, made by putting other elements into another crystal's structure, with its cell estimated from like compounds, by learned potentials and a fit to DFT's volumes"}, "ground_state": {"method": "r²SCAN+rVV10", "program": "dft", "energy_above_hull_meV_per_atom": 14, "band_gap_eV": 2.82, "band_gap_with_spin_orbit_eV": 1.94, "magnetic_order": "none"}, "notes_on_the_results": {"notes": ["The remaining notes are on the crystal's structure and ground state.", "Another structure of this formula, one built by analogy with a form of Li₂ZnI₄, in space group Pnma, lies 10 meV per atom below the crystal."]}, "run_times": {"this_property": ["HSE06 single point with band energies (7 atoms, 32 k-points, bands at 3 k-points): 35 s on 16 vCPUs (Intel Xeon).", "HSE06 single point (7 atoms, 16 k-points): 12 s on 16 vCPUs (Intel Xeon).", "HSE06+SOC single point (7 atoms, 16 k-points): 80 s on 16 vCPUs (Intel Xeon).", "Together these used 34 vCPU-minutes."]}}